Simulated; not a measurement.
{"series": "Scattering at Al3Ti(112), with about 8 annealed adsorbed atoms on each nm²", "what_changes": "the element", "about": "These values are gathered from the members' own records, and the series may have further members that aren't given here. A pair of members is compared in the methods that have both. The methods disagree on it if two put it in opposite orders, each by more than any stated margin, and it's otherwise too close to tell if one is within that margin. Signs are counted likewise. A percentage is null where the mean size is within the margin. Agreement between methods doesn't show that they're right.", "quantities": [{"quantity": "drift_lost", "methods_and_checks": ["Plane-wave PAW DFT in the DFT code gave the probabilities with which the face reflects each Bloch state at the Fermi level of a half-infinite crystal into each other one. Boltzmann's equation then gave what that costs a current along the face, with the crystal's own band velocities and one mean free path for all states. Nothing is fitted. Structures were relaxed in r²SCAN (with rVV10 under a sheet), in cells about 1 nm wide, but for steps and ordered layers. A learned potential first relaxed any defects and roughness, and annealed or melted any cover that was laid at random, which may have ordered. All methods share those structures. Faces and their endings were chosen by their geometry, and not by their energies. drift_lost is 0 for a face that keeps every electron's velocity along it, and 1 for a diffuse one, and it passes 1 where electrons are turned back. One minus it is the specularity that gives a thick film the same resistivity under Fuchs' boundary condition on this crystal's own Fermi surface. That isn't the one that the free-electron formula would fit, nor the share that keeps its wavevector. The added resistivity times the thickness is for one such face on a film that is much thicker than the mean free path, and doesn't depend on that path. Both are means over the current's directions in the face, unless one is named. A point defect's cross-section is the rise in drift_lost over the flat bare face's, times the area for each defect. The atoms are frozen. Left out are roughness on scales beyond the cell, any conduction by surface states or by a covering layer itself, collisions while an electron lingers at the face, and a thin film's own quantised bands. This method missed its lab check. The main method differed from 14 measured rises in resistivity of thin single-crystal films, of 6 elemental metals, by a factor of 1.8 on average (all too low), with a guessed roughness or cover and the other face diffuse. In the one magnet it was over fourfold too low. It differed from 12 measured effects of covering or roughening a face by a factor of 2.0 on average, and on differences between one metal's covers did hardly better than predicting none. Nearly all of those measurements are from one laboratory. No compound has a firm check. Earlier calculations of scattering at faces missed too. For adsorbates in eight small cells, a cutoff of 570 eV, a thicker slab and a denser self-consistent mesh each moved drift_lost by at most 1.5%, four times the summed k-points by at most 3% (but one bare face's by 7%), and a deeper and finer relaxation by at most 6%. Cells 1.5 times as wide moved it by at most 3% for four rough faces and by +13% for an oxidised one, and raised four lone adsorbates' cross-sections by 0 to 23%. A smearing of 0.2 eV can itself change a face's reflections. Quantum wave packets, in tight-binding models fitted to DFT, were run on wide unrelaxed films 4 to 10 nm thick, with a lifetime of 15 fs. Their rise over the bulk's resistivity was the following multiple of this model's for the same finite film: 1.07 to 1.4 for rough Cu(111) and Cu(100), 1.4 to 1.6 for rough Rh(111), 1.6 to 2.4 for rough Mo(100), 0.8 to 0.9 for flat Cu(111), 1.2 to 1.3 for flat Rh(111), and 1.6 to 1.9 for flat Mo(100). On flat Cu(100) they gave a rise of 2 to 4%, where this model gives under 0.5%."], "members": [{"member": "flat and bare", "r²SCAN": 0.688, "PBEsol": 0.713, "LAK": 0.689}, {"member": "about 8 O atoms on each nm², laid at random and annealed", "r²SCAN": 0.945, "PBEsol": 0.963, "LAK": 0.938}], "agreement": {"margin": 0.02, "all methods": {"on_each_member's_sign": {"agree": 2, "disagree": 0}, "on_each_pair's_order": {"agree": 1, "disagree": 0}}, "PBEsol against r²SCAN": {"on_each_member's_sign": {"agree": 2, "disagree": 0}, "on_each_pair's_order": {"agree": 1, "disagree": 0}, "mean_difference": 0.0215, "mean_absolute_difference_as_percent_of_the_mean_size": 2.6, "mean_absolute_difference_in_changes_between_members_as_percent_of_their_mean_size": 2.7}, "LAK against r²SCAN": {"on_each_member's_sign": {"agree": 2, "disagree": 0}, "on_each_pair's_order": {"agree": 1, "disagree": 0}, "mean_difference": -0.003, "mean_absolute_difference_as_percent_of_the_mean_size": 0.5, "mean_absolute_difference_in_changes_between_members_as_percent_of_their_mean_size": 3.1}}}]}